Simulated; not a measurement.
{"material": "amorphous Si oxynitride with 14% N", "nominal_atomic_percent": {"N": 9.12, "O": 56.03, "Si": 34.85}, "how_its_cells_were_made": "The learned potential PET-MAD-S 1.6 cooled 6 melts of about 100 atoms (starting temperature 4000 to 4500 K) at 88 to 99 K/ps, with its pressure corrected to DFT's, to 45% of their starting temperature, and then to 300 K in a few ps. VASP, in r²SCAN+rVV10 without spin, then relaxed each glass's atoms and volume at 0 K. Springs kept the hot anions from pairing. So fast a quench leaves more disorder than a real glass has, and the composition may really crystallise or unmix.", "cell": "Number 3 of 6. One cell's values scatter about the glass's.", "atoms_in_the_cell": {"N": 10, "O": 57, "Si": 36}, "structure": {"method": "A learned potential's quench, last relaxed in r²SCAN+rVV10 by our DFT code.", "cubic_cell_side_angstrom": 10.975, "positions_angstrom": {"N": [[4.06, 2.2, 6.91], [6.28, 10.89, 10.55], [6.11, 1.81, 8.16], [5.29, 6.27, 1.9], [1.89, 2.02, 4.96], [8.94, 9.23, 4.41], [2.73, 4.62, 6.07], [4.9, 6.42, 10.03], [9.25, 6.19, 9.02], [3.06, 4.97, 0.61]], "O": [[2.92, 2.6, 2.4], [10.09, 3.45, 9.35], [1.62, 0.33, 1.3], [1.99, 9.05, 0.11], [8.17, 8.74, 10.17], [3.52, 10.66, 9.62], [0.32, 4.76, 1.74], [8.98, 3.84, 2.33], [2.51, 9.22, 2.83], [1.04, 9.79, 8.75], [7.18, 2.0, 2.94], [4.29, 1.61, 0.29], [2.78, 5.35, 8.8], [1.74, 3.09, 7.66], [7.14, 6.31, 7.27], [5.88, 8.46, 0.47], [10.28, 0.82, 8.68], [10.06, 7.4, 0.29], [9.13, 4.62, 6.82], [10.45, 9.18, 2.27], [0.64, 5.29, 10.32], [6.98, 7.71, 3.35], [5.24, 10.48, 6.89], [2.52, 6.88, 4.4], [3.96, 4.89, 3.52], [5.6, 4.34, 7.02], [8.14, 3.25, 4.87], [0.45, 2.22, 2.63], [4.85, 1.13, 2.9], [5.66, 6.25, 4.99], [0.63, 8.64, 4.51], [6.05, 1.41, 5.28], [10.36, 2.39, 5.81], [1.08, 7.22, 2.23], [6.58, 10.38, 3.77], [3.14, 8.21, 8.84], [7.32, 8.88, 6.44], [4.6, 3.74, 9.44], [7.49, 6.43, 0.15], [7.85, 9.6, 1.7], [10.23, 4.71, 4.4], [0.43, 5.32, 7.77], [10.85, 0.19, 4.23], [0.86, 0.34, 6.67], [4.07, 10.21, 1.13], [1.41, 2.89, 0.26], [1.61, 4.37, 3.75], [9.87, 9.7, 7.03], [9.36, 7.25, 6.38], [5.78, 8.61, 8.63], [8.19, 1.75, 9.89], [9.62, 6.52, 2.66], [4.59, 6.76, 7.27], [6.94, 4.87, 3.33], [5.15, 3.58, 1.65], [10.35, 1.41, 0.25], [7.5, 10.64, 8.25]], "Si": [[2.72, 5.28, 4.51], [1.73, 7.97, 3.52], [1.91, 4.73, 7.59], [6.19, 6.29, 3.43], [7.59, 9.2, 3.29], [7.75, 3.48, 3.32], [0.72, 1.67, 1.1], [5.91, 6.86, 0.4], [8.73, 7.19, 10.35], [10.08, 4.95, 2.79], [0.43, 1.21, 5.39], [3.83, 5.08, 10.0], [1.73, 2.79, 3.45], [4.25, 4.92, 1.91], [4.59, 7.51, 8.71], [6.21, 0.96, 3.74], [6.45, 9.62, 7.56], [7.02, 0.86, 9.25], [5.75, 5.89, 6.57], [7.11, 9.48, 0.23], [8.73, 6.11, 7.35], [10.52, 7.6, 1.81], [10.96, 10.61, 7.83], [2.64, 2.83, 6.3], [5.08, 3.16, 8.01], [9.52, 3.75, 5.51], [10.48, 9.64, 3.85], [1.37, 4.49, 0.54], [5.36, 1.12, 6.72], [2.5, 9.94, 1.38], [9.79, 1.9, 9.77], [2.4, 9.45, 9.55], [4.58, 0.07, 10.82], [8.9, 8.78, 6.08], [4.35, 2.18, 1.79], [10.54, 5.01, 9.15]]}}, "density": {"method": "The volume that VASP's r²SCAN+rVV10 gave after the learned potential's quench.", "known_error": "It was 4% from the measured density (root mean square) in 45 oxide glasses and dense films.", "g_per_cm3": 2.59}, "thermal_conductivity": {"method": "Calculated by the harmonic theory of Allen and Feldman, in r²SCAN+rVV10 without spin, by our plane-wave PAW DFT code. That relaxed the cell's atoms again at its volume, to 0.003 eV/Å, and found its force constants by perturbation theory, at 500 eV and Γ. They were interpolated to 4×4×4 wavevectors, with the long-ranged forces of the Born charges. A mode's diffusivity sums its couplings to the others by the heat flux, and we gave that sum's delta function a Gaussian's standard deviation of 1.6 meV, which is four spacings of the lower half of the modes. The modes have Bose–Einstein statistics, and the structure is frozen at every temperature. Anharmonicity, the long free paths of sound waves, any electrons' heat and a film's interfaces are left out.", "known_error": "It usually reads low, and it failed its check on films. For about 55 bulk oxide glasses at room temperature, it gave a median 0.8 of the measured value, and 0.65 to 1.1 for eight in ten. About a quarter of those were measured as diffusivities, which we multiplied by our own heat capacities. For 19 oxide and nitride films the median was 0.8 too, but that range was 0.5 to 1.6, and it predicted the changes between one laboratory's films no better than assuming none. In–Zn and In–Ga–Zn oxides read 0.45 to 0.75, and no oxide of Hf or Zr could be checked. Other temperatures are nearly unchecked, and the cold values can be much lower still, as Si₃N₄'s was at 100 K.", "at_300_k_w_per_m_k": 1.11, "along_x_y_and_z_at_300_k_w_per_m_k": [1.02, 1.21, 1.11], "by_temperature_w_per_m_k": {"100 K": 0.482, "150 K": 0.716, "200 K": 0.887, "250 K": 1.01, "300 K": 1.11, "400 K": 1.25, "500 K": 1.33, "600 K": 1.39}}, "dielectric_response": {"method": "Perturbation theory in r²SCAN+rVV10 by our DFT code, on a shifted 2×2×2 mesh, with the ions' part from the harmonic modes at Γ. One soft mode can dominate that part in a cell.", "known_error": "These weren't themselves checked against measurements. In 356 oxide cells both constants were a median 2% above those of a method in VASP, whose static constant erred by about 25% against measured oxides. That one was 1.6 to 1.8 times too high for five of nine films with much La or Zr, and only 0.4 to 0.6 of the four highest measured constants, those of Nb₂O₅, SrTa₂O₆, LaLuO₃ and a bismuth borate.", "electronic_dielectric_constant": 2.53, "static_dielectric_constant": 4.8, "mean_born_charges_e": {"N": -2.06, "O": -1.7, "Si": 3.27}}, "run_times": ["r²SCAN+rVV10 relaxation, perturbation theory with a field and Allen–Feldman sums in our DFT code (103 atoms): 329 s on 16 vCPUs (AMD EPYC)."]}